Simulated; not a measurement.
{"formula": "YbGaAl", "space_group": "P6_3/mmc", "property": "phonon-limited electrical resistivity", "method": {"name": "An attempt at harmonic phonons and their coupling to the electrons by linear response in r²SCAN, without spin–orbit coupling", "program": "dft", "known_error": "In our tests, several metals that have been made had an imaginary phonon in PBEsol, and of the 48 that didn't, three had one in r²SCAN."}, "notes": ["The remaining notes are on the crystal's structure and ground state.", "A real form can lie above another if it is made at high pressure or temperature. DFT can also misrank two forms, as r²SCAN puts rutile above anatase, and hcp Co above bcc.", "r²SCAN binds trivalent Yb too weakly, by about 0.6 eV for each Yb atom beyond its usual error, and divalent YbCl₂ by 0.4, in our tests against measurement. It also puts Yb's filled 4f levels too high, which narrows the gap of a compound of divalent Yb or closes it."], "caution": "The crystal's structure or ground state is in some doubt; see the notes after the results.", "structure": {"cell": {"a": 4.439, "c": 7.16}, "sites": [["Yb", "2a", 0, 0, 0], ["Ga", "2c", "1/3", "2/3", 0.25], ["Al", "2d", "1/3", "2/3", 0.75]], "relaxed_in": "r²SCAN", "starting_structure": "a calculated one from the Materials Project"}, "values": {"resistivity_300K_microohm_cm": null}, "ground_state": {"method": "r²SCAN", "program": "dft", "energy_above_hull_meV_per_atom": 39, "magnetic_order": "none"}, "notes_on_the_results": {"notes": ["No value is given. In r²SCAN it has an imaginary harmonic phonon, of 13.6i meV at Γ. The crystal may distort, or be held by its atoms' own motion, or the functional may be wrong. In that phonon, Al has 68% of the atoms' mean square displacement and Ga 31%. That displacement is 100% along c. Of the mean square motion between Al and its nearest neighbours (Ga), nearly all is across the bonds. r²SCAN treats the f electrons of Yb as ordinary band electrons, which is wrong where they are nearly localised. Spin–orbit coupling is left out, which may matter with Yb.", "The remaining notes are on the crystal's structure and ground state.", "Another structure of this formula, one built by analogy with a form of TmGaAl, in space group C2/m, lies 7 meV per atom below the crystal.", "Spin–orbit coupling takes the ground state's density of states at the Fermi level from 0.66 to 2.09 per eV per atom. So large a change may come from a sharp peak, and is then unreliable."]}, "run_times": {"this_property": ["r²SCAN single point, 2 runs (6 atoms): 3 s (100 k-points) and 8 s (847 k-points) on 4 vCPUs (AMD EPYC).", "r²SCAN relaxation (6 atoms, 486 k-points, 2 steps): 8 s on 4 vCPUs (AMD EPYC).", "r²SCAN DFPT electron–phonon coupling with its ground state, Boltzmann resistivity and Eliashberg equations, stopped early after an imaginary phonon (6 atoms, 144 k-points, 18-point q-mesh): 1.9 min on 16 vCPUs (AMD EPYC).", "Together these used 31 vCPU-minutes."]}}